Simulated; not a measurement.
{"formula": "KIO4", "space_group": "I4_1/a", "property": "relaxed structure and ground state", "method": {"name": "PBE", "program": "dft", "in_general": "The crystal is relaxed with density functional theory in a plane-wave PAW code, using PBE, a GGA functional, with spin. DFT starts from a learned potential's guess (PET-MAD or PET-OMat) where that lies near the starting structure, and from the starting structure too where the guess goes far. A few collinear magnetic orders are tried wherever a moment survives, and the relaxation keeps the starting symmetry unless such an order lowers it. All this is at 0 K, for perfectly ordered crystals, without zero-point energy, spin–orbit coupling, a Hubbard U or long-range dispersion forces."}, "values": {"volume_Å3_per_atom": 18.69, "density_g_per_cm3": 3.41, "formation_energy_eV_per_atom": -0.676, "band_gap_eV": 2.39, "least_direct_gap_eV": 2.42, "magnetic_order": "none"}, "structure": {"origin_choice": 2, "cell": {"a": 5.871, "c": 13.01}, "sites": [["K", "4a", 0, 0.25, 0.125], ["I", "4b", 0, 0.25, 0.625], ["O", "16f", 0.127, 0.0301, 0.7023]], "relaxed_in": "PBE", "starting_structure": "a calculated one from the Materials Project", "before_relaxation": {"space_group": "I4_1/a", "origin_choice": 2, "cell": {"a": 5.732, "c": 12.448}, "sites": [["K", "4a", 0, 0.25, 0.125], ["I", "4b", 0, 0.25, 0.625], ["O", "16f", 0.1337, 0.0309, 0.7048]]}}, "notes_on_the_results": {"notes": ["Relaxed KIO₄: space group I4_1/a, 12 atoms in the primitive cell, 18.69 Å³ per atom, 3.41 g/cm³", "Neighbours: K has 8 O (4 at 2.88 and 4 at 2.92 Å) [KO₈ triangular dodecahedron]. I has 4 O at 1.80 Å [IO₄ tetrahedron]. O has 1 I at 1.80 Å and 2 K at 2.88 and 2.92 Å.", "Formation energy: −0.676 eV per atom, from bcc K (space group Im-3m), solid I₂ (space group Cmce) and O₂ molecules.", "Magnetism: no moments survive from a start with parallel spins.", "Band gap (PBE): 2.39 eV, indirect, from a point near k = (0.16, 0.22, 0) to Γ. At their nearest, the two edges' k-points lie 0.29 Å⁻¹ apart. The least direct gap is 2.42 eV, at Γ. Here k is in the reciprocal axes of the conventional cell."]}, "run_times": {"this_calculation": ["PBE single point, 2 runs (12 atoms): 7 s (200 k-points) and 15 s (4×4×4 k-mesh, spin-polarised) on 4 vCPUs (Intel Xeon).", "PBE relaxation (12 atoms, 4×4×4 k-mesh, 9 steps): 37 s on 4 vCPUs (Intel Xeon).", "PBE single point with band energies, 2 runs (12 atoms, 4×4×4 k-mesh): 5 s (bands at 13 k-points) and 10 s (bands at 63 k-points) on 4 vCPUs (Intel Xeon).", "Together these used 4.9 vCPU-minutes."]}}